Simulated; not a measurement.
{"series": "Wet etching of Si(NH₂)₂–NH in the ring Si(NH₂)₂NH(SiH₂NH), with 3 further water molecules", "what_changes": "the etchant", "about": "These values are gathered from the members' own records, and the series may have further members that aren't given here. A pair of members is compared in the methods that have both. The methods disagree on it if two put it in opposite orders, each by more than any stated margin, and it's otherwise too close to tell if one is within that margin. Signs are counted likewise. A percentage is null where the mean size is within the margin. Agreement between methods doesn't show that they're right.", "quantities": [{"quantity": "the free-energy barrier at 25 °C, in kJ/mol, as the largest rise from the separate reactants, their complex or an intermediate", "methods_and_checks": ["Each cluster is a free molecule, whose name gives the bond that breaks after a dash, or as atoms 1 and 2 of its SMILES, and one step's rate isn't a film's etch rate. The functionals' values are def2-TZVPD single points by PySCF 2.15.1, in SMD water unless another continuum is named, on B3LYP-D4's structures, which a learned potential proposed, and with B3LYP-D4's vibrations. Any CCSD(T) is Psi4 1.11's DLPNO, with MP2's correction to the basis limit and ωB97M-V's solvation. The separate reactants are the cluster alone, and the etchant with its waters, each at 1 mol/L but for water, which is pure. Every method's barrier is along the path whose top is the lowest found by ωB97M-V, though it may start from a minimum beside that path, and every method's highest free energy is on that same path, which needn't be the lowest by the other methods. These calculations missed their check against measurements. ωB97M-V's barriers are 13 kJ/mol (17%) off on average for molecules in water, and order 49 of 53 clearly different pairs rightly, but its differences are about as far off as the measured ones are large. Against films' etch rates it's 27 kJ/mol (30%) off for Si, Ge and their compounds, and 44 (54%) too low for metals' oxides. It orders only 24 of 35 clear pairs of films rightly, and wrongly makes nitride faster than silica in dilute HF, and Ge slower than Si in H₂O₂.", {"for": ["OH⁻", "H₃O⁺ (hydrolysis)", "water, helped by H₃PO₄"], "about": "Water's own path also runs in such a bath, so a barrier above water's doesn't mean that this etchant slows the step."}, {"for": ["HF with H₃O⁺"], "about": "The etchant's parts start together, and the cost of bringing them together from a dilute bath is left out."}]}, {"quantity": "the path's highest free energy above the separate reactants at 25 °C, in kJ/mol", "methods_and_checks": ["Each cluster is a free molecule, whose name gives the bond that breaks after a dash, or as atoms 1 and 2 of its SMILES, and one step's rate isn't a film's etch rate. The functionals' values are def2-TZVPD single points by PySCF 2.15.1, in SMD water unless another continuum is named, on B3LYP-D4's structures, which a learned potential proposed, and with B3LYP-D4's vibrations. Any CCSD(T) is Psi4 1.11's DLPNO, with MP2's correction to the basis limit and ωB97M-V's solvation. The separate reactants are the cluster alone, and the etchant with its waters, each at 1 mol/L but for water, which is pure. Every method's barrier is along the path whose top is the lowest found by ωB97M-V, though it may start from a minimum beside that path, and every method's highest free energy is on that same path, which needn't be the lowest by the other methods. These calculations missed their check against measurements. ωB97M-V's barriers are 13 kJ/mol (17%) off on average for molecules in water, and order 49 of 53 clearly different pairs rightly, but its differences are about as far off as the measured ones are large. Against films' etch rates it's 27 kJ/mol (30%) off for Si, Ge and their compounds, and 44 (54%) too low for metals' oxides. It orders only 24 of 35 clear pairs of films rightly, and wrongly makes nitride faster than silica in dilute HF, and Ge slower than Si in H₂O₂.", {"for": ["OH⁻", "H₃O⁺ (hydrolysis)", "water, helped by H₃PO₄"], "about": "Water's own path also runs in such a bath, so a barrier above water's doesn't mean that this etchant slows the step."}, {"for": ["HF with H₃O⁺"], "about": "The etchant's parts start together, and the cost of bringing them together from a dilute bath is left out."}], "members": [{"member": "water", "ωB97M-V": 73.5, "PBE0-D3(BJ)": 66.5, "r²SCAN-D4": 61.1, "LC-ωPBE-D3(BJ)": 69.7, "CCSD(T)": 83.3, "ωB97M-V in C-PCM": 77.7}, {"member": "OH⁻", "ωB97M-V": 55.1, "PBE0-D3(BJ)": 57.2, "r²SCAN-D4": 51.4, "LC-ωPBE-D3(BJ)": 61.1, "CCSD(T)": 60.0, "ωB97M-V in C-PCM": 53.0}, {"member": "H₃O⁺ (hydrolysis)", "ωB97M-V": 3.0, "PBE0-D3(BJ)": 1.3, "r²SCAN-D4": 1.9, "LC-ωPBE-D3(BJ)": 3.4, "CCSD(T)": 5.5, "ωB97M-V in C-PCM": -1.2}, {"member": "HF", "ωB97M-V": 10.9, "PBE0-D3(BJ)": 12.4, "r²SCAN-D4": 7.8, "LC-ωPBE-D3(BJ)": 8.0, "CCSD(T)": 18.1, "ωB97M-V in C-PCM": 21.0}, {"member": "F⁻", "ωB97M-V": 54.7, "PBE0-D3(BJ)": 57.3, "r²SCAN-D4": 49.5, "LC-ωPBE-D3(BJ)": 60.2, "CCSD(T)": 61.9, "ωB97M-V in C-PCM": 57.9}, {"member": "HF₂⁻", "ωB97M-V": 48.0, "PBE0-D3(BJ)": 49.5, "r²SCAN-D4": 40.3, "LC-ωPBE-D3(BJ)": 49.0, "ωB97M-V in C-PCM": 57.6}, {"member": "HF with H₃O⁺", "ωB97M-V": -14.8, "PBE0-D3(BJ)": -14.6, "r²SCAN-D4": -16.8, "LC-ωPBE-D3(BJ)": -13.3, "ωB97M-V in C-PCM": -20.1}, {"member": "H₃PO₄", "ωB97M-V": 10.3, "PBE0-D3(BJ)": 5.1, "r²SCAN-D4": 4.4, "LC-ωPBE-D3(BJ)": 6.3, "ωB97M-V in C-PCM": 16.4}, {"member": "water, helped by H₃PO₄", "ωB97M-V": 7.9, "PBE0-D3(BJ)": 1.3, "r²SCAN-D4": 1.8, "LC-ωPBE-D3(BJ)": 2.1, "ωB97M-V in C-PCM": 18.2}], "agreement": {"margin": 4.0, "all methods": {"on_each_member's_sign": {"agree": 7, "disagree": 0, "too_close_to_tell": 2}, "on_each_pair's_order": {"agree": 28, "disagree": 1, "too_close_to_tell": 7}}, "PBE0-D3(BJ) against ωB97M-V": {"on_each_member's_sign": {"agree": 7, "disagree": 0, "too_close_to_tell": 2}, "on_each_pair's_order": {"agree": 30, "disagree": 0, "too_close_to_tell": 6}, "mean_difference": -1.4, "mean_absolute_difference_as_percent_of_the_mean_size": 10.2, "mean_absolute_difference_in_changes_between_members_as_percent_of_their_mean_size": 12.7}, "r²SCAN-D4 against ωB97M-V": {"on_each_member's_sign": {"agree": 7, "disagree": 0, "too_close_to_tell": 2}, "on_each_pair's_order": {"agree": 30, "disagree": 0, "too_close_to_tell": 6}, "mean_difference": -5.24, "mean_absolute_difference_as_percent_of_the_mean_size": 17.0, "mean_absolute_difference_in_changes_between_members_as_percent_of_their_mean_size": 11.0}, "LC-ωPBE-D3(BJ) against ωB97M-V": {"on_each_member's_sign": {"agree": 7, "disagree": 0, "too_close_to_tell": 2}, "on_each_pair's_order": {"agree": 30, "disagree": 0, "too_close_to_tell": 6}, "mean_difference": -0.233, "mean_absolute_difference_as_percent_of_the_mean_size": 11.1, "mean_absolute_difference_in_changes_between_members_as_percent_of_their_mean_size": 14.1}, "ωB97M-V in C-PCM against ωB97M-V": {"on_each_member's_sign": {"agree": 8, "disagree": 0, "too_close_to_tell": 1}, "on_each_pair's_order": {"agree": 30, "disagree": 1, "too_close_to_tell": 5}, "mean_difference": 3.54, "mean_absolute_difference_as_percent_of_the_mean_size": 19.8, "mean_absolute_difference_in_changes_between_members_as_percent_of_their_mean_size": 20.5}, "CCSD(T) against ωB97M-V": {"on_each_member's_sign": {"agree": 4, "disagree": 0, "too_close_to_tell": 1}, "on_each_pair's_order": {"agree": 9, "disagree": 0, "too_close_to_tell": 1}, "mean_difference": 6.32, "mean_absolute_difference_as_percent_of_the_mean_size": 16.0, "mean_absolute_difference_in_changes_between_members_as_percent_of_their_mean_size": 9.1}}}, {"quantity": "the free energy of the whole reaction with the neutral reagent, between separate molecules with no explicit water at 25 °C, in kJ/mol", "methods_and_checks": ["Each cluster is a free molecule, whose name gives the bond that breaks after a dash, or as atoms 1 and 2 of its SMILES, and one step's rate isn't a film's etch rate. The functionals' values are def2-TZVPD single points by PySCF 2.15.1, in SMD water unless another continuum is named, on B3LYP-D4's structures, which a learned potential proposed, and with B3LYP-D4's vibrations. Any CCSD(T) is Psi4 1.11's DLPNO, with MP2's correction to the basis limit and ωB97M-V's solvation. The separate reactants are the cluster alone, and the etchant with its waters, each at 1 mol/L but for water, which is pure.", "Against eight measured equilibria, ωB97M-V's net reactions are 28 kJ/mol (109%) too favourable for the four in which HF replaces a borate's OH, and 6 (47%) off on average for the rest.", {"for": ["HF"], "about": "Against the NBS tables (Wagman et al., J. Phys. Chem. Ref. Data 11, Suppl. 2, 1982), ωB97M-V in SMD hydrates a lone HF 14 kJ/mol (43%) too weakly, and a water 4 kJ/mol (16%) too strongly, which by itself makes the side with HF too high."}], "members": [{"member": "water", "ωB97M-V": -87.9, "PBE0-D3(BJ)": -86.2, "r²SCAN-D4": -93.8, "LC-ωPBE-D3(BJ)": -84.6, "CCSD(T)": -86.2, "ωB97M-V in C-PCM": -89.8}, {"member": "HF", "ωB97M-V": -131.6, "PBE0-D3(BJ)": -125.6, "r²SCAN-D4": -136.2, "LC-ωPBE-D3(BJ)": -127.0, "CCSD(T)": -128.3, "ωB97M-V in C-PCM": -130.6}, {"member": "H₃PO₄", "note": "The form of N[SiH2]N[Si](N)(N)OP(=O)(O)O that is used has NH₃(Si) and O(P) in place of the named form's NH₂(Si) and OH(P), since none was found that is clearly lower by ωB97M-V.", "ωB97M-V": -126.9, "PBE0-D3(BJ)": -129.8, "r²SCAN-D4": -134.0, "LC-ωPBE-D3(BJ)": -133.4, "CCSD(T)": -124.7, "ωB97M-V in C-PCM": -116.9}], "agreement": {"margin": 4.0, "all methods": {"on_each_member's_sign": {"agree": 3, "disagree": 0}, "on_each_pair's_order": {"agree": 2, "disagree": 1}}, "PBE0-D3(BJ) against ωB97M-V": {"on_each_member's_sign": {"agree": 3, "disagree": 0}, "on_each_pair's_order": {"agree": 2, "disagree": 1}, "mean_difference": 1.6, "mean_absolute_difference_as_percent_of_the_mean_size": 3.1, "mean_absolute_difference_in_changes_between_members_as_percent_of_their_mean_size": 20.4}, "r²SCAN-D4 against ωB97M-V": {"on_each_member's_sign": {"agree": 3, "disagree": 0}, "on_each_pair's_order": {"agree": 2, "disagree": 0, "too_close_to_tell": 1}, "mean_difference": -5.87, "mean_absolute_difference_as_percent_of_the_mean_size": 5.1, "mean_absolute_difference_in_changes_between_members_as_percent_of_their_mean_size": 5.7}, "LC-ωPBE-D3(BJ) against ωB97M-V": {"on_each_member's_sign": {"agree": 3, "disagree": 0}, "on_each_pair's_order": {"agree": 2, "disagree": 1}, "mean_difference": 0.467, "mean_absolute_difference_as_percent_of_the_mean_size": 4.2, "mean_absolute_difference_in_changes_between_members_as_percent_of_their_mean_size": 25.4}, "CCSD(T) against ωB97M-V": {"on_each_member's_sign": {"agree": 3, "disagree": 0}, "on_each_pair's_order": {"agree": 2, "disagree": 0, "too_close_to_tell": 1}, "mean_difference": 2.4, "mean_absolute_difference_as_percent_of_the_mean_size": 2.1, "mean_absolute_difference_in_changes_between_members_as_percent_of_their_mean_size": 3.7}, "ωB97M-V in C-PCM against ωB97M-V": {"on_each_member's_sign": {"agree": 3, "disagree": 0}, "on_each_pair's_order": {"agree": 3, "disagree": 0}, "mean_difference": 3.03, "mean_absolute_difference_as_percent_of_the_mean_size": 3.7, "mean_absolute_difference_in_changes_between_members_as_percent_of_their_mean_size": 27.2}}}]}